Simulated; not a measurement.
{"formula": "YOF", "space_group": "Pnma", "property": "orbital make-up of the electronic states", "method": {"name": "r²SCAN, with Löwdin's projections of the states", "program": "our DFT code", "known_error": "In our tests on 61 crystals, our DFT code and VASP agreed within 0.05 eV on a centre and 1 point on a share nine times in ten, but another choice of orbitals often changes a share by 10 to 60% of itself, and typically moves a centre by 0.1 eV, or by 0.3 for an early metal's d and 0.7 for a metal's p."}, "notes": ["Our DFT code projects the states on free atoms' orbitals, made orthogonal by Löwdin's method, and our own script averages over energy, so counts and shares are approximate.", "A shell's centre is the mean energy of the middle 80% of its filled states, over all its element's atoms, and its marks are the means around their 10% and 90% points. Its count includes its share of the bonds, so a formally empty shell has one too.", "What a shell has below the lowest energy that is counted, as in the 2s bands of N, O and F, is left out, so its count can be short.", "Energies are from the valence-band top, and states are counted down to −12 eV. A shell may have gaps between its marks, so its centre is a mean and needn't be a level. Weight in a distant band can pull a mark far out, and the centre too.", "The shares of the highest filled and the lowest empty state are means over any states that are degenerate with them. Those within 0.3 eV can differ, since a flatter band nearby can outweigh that state.", "The rest of the states lies in shells that aren't named, such as most elements' outer s, or in no orbital, as between the atoms. At the lowest empty state it is so large that the named shells are a poor description. Most metals' empty p shells aren't projected on, so their neighbours' counts and shares take in part of that weight.", "The d shell of Y is wide enough to take in part of the neighbours' states, so its weight in the filled states can be too high.", "The remaining notes are on the crystal's structure and ground state.", "The gap in r²SCAN is typically 20 to 30% too narrow, by our tests."], "structure": {"cell": {"a": 10.961, "b": 3.697, "c": 4.064}, "sites": [["Y", "4c", 0.1014, 0.25, 0.2467], ["O", "4c", 0.0165, 0.25, 0.7449], ["F", "4c", 0.2736, 0.25, 0.5884]], "relaxed_in": "r²SCAN", "starting_structure": "a calculated one from the Alexandria database"}, "values": {"filled_shells": {"Y 4d": {"electrons_per_atom": 1.1, "centre_eV": -2.57, "lower_mark_eV": -4.5, "upper_mark_eV": -0.9}, "O 2p": {"electrons_per_atom": 4.9, "centre_eV": -1.37, "lower_mark_eV": -2.5, "upper_mark_eV": -0.3}, "F 2p": {"electrons_per_atom": 5.6, "centre_eV": -3.94, "lower_mark_eV": -4.6, "upper_mark_eV": -2.7}}, "shares_within_0.3_eV_of_the_valence_band_top_percent": {"O 2p": 91, "Y 4d": 5, "F 2p": 1, "the rest": 3}, "shares_within_0.3_eV_of_the_conduction_band_bottom_percent": {"Y 4d": 69, "O 2p": 7, "F 2p": 3, "the rest": 21}, "shares_of_the_highest_filled_state_percent": {"O 2p": 89, "Y 4d": 7, "F 2p": 1, "the rest": 2}, "shares_of_the_lowest_empty_state_percent": {"Y 4d": 4, "the rest": 96}}, "ground_state": {"method": "r²SCAN", "program": "our DFT code", "energy_above_hull_meV_per_atom": 19, "magnetic_order": "none"}, "notes_on_the_results": {"notes": ["The remaining notes are on the crystal's structure and ground state.", "The crystal lies 19 meV per atom above another structure of this formula, a measured one (COD 2106385) in space group R-3m."]}, "run_times": {"this_property": ["Our DFT code, r²SCAN single point with density of states (12 atoms, 126 k-points, 1,050-point k-mesh for the density of states): 11 s on 16 vCPUs (AMD EPYC)."]}}